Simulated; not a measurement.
{"formula": "WPt9In2", "space_group": "P4/mmm", "property": "relaxed structure and formation energy", "method": {"name": "r²SCAN", "program": "our DFT code", "known_error": "On alloys and other crystals with few anions or none in our tests, it missed measured formation enthalpies by 0.05 eV per atom and volumes by 1.5% on average. Its competing phases and elements may have used any of our builds. Put on one zero, their energies agreed within 0.13 meV per atom in nine of ten, but about one magnetic run in fifty ended in another state."}, "notes": ["A learned potential took the relaxation's first steps, and DFT finished it. No distortion of lower symmetry was looked for, except any that an order of spins or orbitals brings, so the crystal may be unstable against one.", "The values with spin–orbit coupling rest on a further run, with no atom moved and the spins started along c. All the others leave it out. In our tests on six compounds, our DFT code and VASP differed by 0.01 eV per atom on average in the coupling's effect on the formation energy.", "The hull is built from a list of measured and predicted phases of these elements, in the same method. Most of those were relaxed by a learned potential and then loosely by DFT, which in a few left the potential's cell as it was.", "In our tests the cohesive energies of 22 transition metals missed by 0.4 eV per atom on average, and a compound carries its elements' errors in proportion.", "The states at the Fermi level are averaged over about 0.1 eV.", "A label such as Pt1 counts that element's sites, in the structure's order.", "The formation energy is relative to bcc W, fcc Pt and tetragonal In.", "Our list of phases has no other structure of this formula, so none was compared."], "caution": "Some of these results are doubtful; see the notes after them.", "values": {"formation_energy_eV_per_atom": -0.396, "energy_above_hull_meV_per_atom": 0, "cohesive_energy_eV_per_atom": 5.72, "band_gap_eV": 0.0, "states_at_fermi_level_per_eV_per_atom": 0.4, "unenhanced_sommerfeld_coefficient_mJ_per_K2_per_mol_of_atoms": 0.94, "density_g_per_cm3": 18.88, "volume_Å3_per_atom": 15.9, "magnetic_order": "antiferromagnetic", "kind_of_order_is_decided_in_this_method": false, "net_moment_μB_per_formula_unit": 0.0, "formation_energy_with_spin_orbit_eV_per_atom": -0.367, "band_gap_with_spin_orbit_eV": 0.0, "states_at_fermi_level_with_spin_orbit_per_eV_per_atom": 0.41, "dimensions_of_bonding": 3, "is_polar": false, "nearest_neighbours_Å": {"Pt–Pt": 2.73, "W–Pt": 2.73, "Pt–In": 2.81}, "neighbours": {"W": "12 Pt (8 at 2.73 and 4 at 2.82 Å) [cuboctahedron]", "Pt1": "8 Pt at 2.73 Å and 4 W at 2.82 Å [cuboctahedron]", "Pt2": "4 In at 2.81 Å and 8 Pt (4 at 2.82 and 4 at 2.87 Å) [cuboctahedron]", "Pt3": "4 In at 2.82 Å and 8 Pt at 2.87 Å [cuboctahedron]", "Pt4": "2 W at 2.73 Å, 8 Pt (2 at 2.73, 4 at 2.82 and 2 at 2.87 Å) and 2 In at 2.93 Å [cuboctahedron]", "In": "12 Pt (4 at 2.81, 4 at 2.82 and 4 at 2.93 Å) [cuboctahedron]"}, "shortest_distances_of_other_pairs_Å": {"In–In": 3.96, "W–W": 3.99}, "lowest_mixture_of_other_formulas": [{"formula": "WPt12In3", "space_group": "P4/mmm", "share_of_atoms": 0.889, "formation_energy_eV_per_atom": -0.408, "structure_is_from": "Alexandria"}, {"formula": "WPt4", "space_group": "I4/m", "share_of_atoms": 0.069, "formation_energy_eV_per_atom": -0.276, "structure_is_by_analogy": true}, {"formula": "WPt2", "space_group": "Immm", "share_of_atoms": 0.042, "formation_energy_eV_per_atom": -0.348, "structure_is_from": "the Materials Project"}], "energy_above_that_mixture_meV_per_atom": 0}, "structure": {"cell": {"a": 3.988, "c": 11.996}, "sites": [["W", "1a", 0, 0, 0], ["Pt", "1c", 0.5, 0.5, 0], ["Pt", "2e", 0, 0.5, 0.5], ["Pt", "2h", 0.5, 0.5, 0.3283], ["Pt", "4i", 0, 0.5, 0.156], ["In", "2g", 0, 0, 0.3351]], "relaxed_in": "r²SCAN", "before_relaxation": {"source": "a calculated one from the Alexandria database", "space_group": "P4/mmm", "cell": {"a": 4.022, "c": 12.081}, "sites": [["W", "1a", 0, 0, 0], ["Pt", "1c", 0.5, 0.5, 0], ["Pt", "2e", 0, 0.5, 0.5], ["Pt", "2h", 0.5, 0.5, 0.3287], ["Pt", "4i", 0, 0.5, 0.156], ["In", "2g", 0, 0, 0.3348]]}}, "notes_on_the_results": {"notes": ["The relaxed crystal is itself among the listed phases, one from Alexandria.", "The magnetic order is undecided, since the lowest states are too close to rank with confidence. DFT often gives a metal weak moments that the real one lacks, so this one's may not be real."]}, "run_times": {"relaxation_and_ground_state": ["The learned potential PET-MAD, first guess at the structure, which DFT may not use (12 atoms): 12 s on 4 vCPUs (AMD EPYC).", "Our DFT code, r²SCAN single point, 6 runs (12 atoms): from 9 s (243 k-points, light settings) to 24 s (256 k-points, spin-polarised, light settings) on 4 vCPUs (AMD EPYC), summing to 97 s.", "Our DFT code, r²SCAN single point, 8 runs (spin-polarised): from 12 s (24 atoms, 98 k-points, light settings) to 58 s (24 atoms, 128 k-points, light settings) on 16 vCPUs (AMD EPYC), summing to 4.4 min.", "Our DFT code, r²SCAN relaxation, 2 runs (12 atoms, 196 k-points, spin-polarised, 5 steps): 11 to 18 s each on 16 vCPUs (AMD EPYC).", "Our DFT code, r²SCAN single point with band energies (24 atoms, 324 k-points, bands at 77 k-points, spin-polarised): 64 s on 16 vCPUs (AMD EPYC).", "Our DFT code, r²SCAN single point with density of states (24 atoms, 50 k-points, 400-point k-mesh for the density of states, spin-polarised): 35 s on 16 vCPUs (AMD EPYC).", "Our DFT code, r²SCAN+SOC single point with density of states (24 atoms, 50 k-points, 400-point k-mesh for the density of states): 1.9 min on 16 vCPUs (AMD EPYC).", "Together these used 2.4 vCPU-hours."]}}